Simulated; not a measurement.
{"formula": "Ti4V2Sn3C3", "space_group": "C2/c", "property": "altermagnetism and spin splitting", "method": {"name": "r²SCAN", "program": "dft", "known_error": "Its classing of a given order agreed with a second analysis for all 137 antiferromagnets in our tests, so it is as sure as the calculated order and structure."}, "notes": ["The values leave out spin–orbit coupling.", "The remaining notes are on the crystal's structure and ground state.", "r²SCAN puts grey tin, the reference for Sn, about 0.1 eV per atom too far below white tin, the metal (against the real difference in Mehl et al., arXiv:2010.07168). So a metal's formation energy can be about 0.1 eV too high for each Sn atom, as our fit to measured intermetallics also finds, with a wide scatter. That changes its energy above the hull only where elemental Sn is a competing phase.", "r²SCAN can give a metal moments that are too large, or that the real one lacks, and can choose the wrong order."], "caution": "The crystal's structure or ground state is in some doubt; see the notes after the results.", "values": {"is_altermagnet": false, "largest_spin_moment_within_a_sphere_μB": 0.64, "best_other_order_less_best_altermagnet_meV_per_magnetic_atom": -6.9}, "structure": {"cell": {"a": 9.394, "b": 5.43, "c": 13.888, "beta": 103.03}, "sites": [["Ti", "8f", 0.1107, 0.0823, 0.0821], ["Ti", "8f", 0.2222, 0.0838, 0.4179], ["V", "8f", 0.0593, 0.4152, 0.9227], ["Sn", "4e", 0, 0.9075, 0.25], ["Sn", "8f", 0.1622, 0.4211, 0.2496], ["C", "4c", 0.25, 0.25, 0], ["C", "8f", 0.0821, 0.2537, 0.4999]], "relaxed_in": "r²SCAN", "starting_structure": "a calculated one from the Open Quantum Materials Database"}, "ground_state": {"method": "r²SCAN", "program": "dft", "energy_above_hull_meV_per_atom": 28, "magnetic_order": "antiferromagnetic", "kind_of_order_is_decided_in_this_method": false}, "notes_on_the_results": {"notes": ["In the calculated order, spins are parallel out to 2.79 Å, and opposed in all of the V–V pairs at 4.15 Å and in none at 4.67 Å. The real crystal's pattern can be another.", "It isn't an altermagnet, since a translation takes one spin's atoms to the other's, which makes the two spins' bands the same at every k-point. Of the orders that were searched, the best altermagnet lies 6.9 meV per V higher. That compares the best order of each sort on the structure and k-points of the search's rougher runs, and so leaves out what each gains by relaxing.", "The remaining notes are on the crystal's structure and ground state.", "The magnetic order is undecided, since the lowest states are too close to rank with confidence."]}}